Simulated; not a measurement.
{"formula": "Mo2Zn9Ga3", "space_group": "P-3m1", "property": "Bader charges", "method": {"name": "r²SCAN, with Bader's analysis of the density", "program": "our DFT code", "known_error": "In our tests on over 100 crystals, our DFT code's and VASP's mean charges of an element differed by 0.01 e in the median, and by about 0.3 e at most, in perchlorates, where our DFT code's match a calculation with all the electrons."}, "notes": ["A Bader charge is not an oxidation state: in a salt it's usually smaller, and in an alloy it also counts how the atoms share the space.", "Our own script averages the atoms' charges, and gives any maximum of the density on a bond between two like atoms of a non-metal or metalloid to those atoms.", "Electrons between the atoms, as in an electride, count as an atom's unless the density has a maximum there."], "values": {"mean_charges_e": {"Mo": 0.14, "Zn": 0.0, "Ga": -0.08}, "mean_basin_volumes_Å3": {"Mo": 16.5, "Zn": 15.3, "Ga": 16.8}}, "structure": {"cell": {"a": 5.421, "c": 8.686}, "sites": [["Mo", "2d", "1/3", "2/3", 0.2606], ["Zn", "3e", 0.5, 0, 0], ["Zn", "6i", 0.1598, 0.8402, 0.7586], ["Ga", "3f", 0.5, 0, 0.5]], "relaxed_in": "r²SCAN", "starting_structure": "a calculated one from the Materials Project"}, "ground_state": {"method": "r²SCAN", "program": "our DFT code", "energy_above_hull_meV_per_atom": 0, "magnetic_order": "none"}, "run_times": {"this_property": ["Our DFT code, r²SCAN single point with Bader charges (14 atoms, 450 k-points): 98 s on 4 vCPUs (AMD EPYC)."]}}